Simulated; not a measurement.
{"formula": "Mg4Ta2O9", "space_group": "P-3c1", "property": "the electronic and static permittivities, Born charges and optical vibrations at Γ", "method": {"name": "the dielectric response, starting from the crystal as relaxed in RPBE", "program": "our DFT code", "run_in": "RPBE", "as_run": ["Our DFT code calculated the response to a field and the vibrations at Γ by perturbation theory in RPBE, for the relaxed crystal."], "by_quantity": ["birefringence: RPBE, of the electrons alone, at long wavelengths; in size", "refractive index: RPBE, of the electrons alone, at long wavelengths"], "in_general": "Perturbation theory gives the electronic permittivity and, except in most magnets, the Born charges. Where it can't take the ground state's functional, another stands in. Harmonic vibrations give the ions' part. Against measurements, r²SCAN's electronic permittivity was typically 5% off (HSE06's 2%), at worst 31% high or 66% low, and the top frequency 3%. Across 120 crystals, r²SCAN's static permittivity was typically 4% off below 20, and 21% above. Our DFT code gives the electrons' response and force constants. A repeat uses VASP. Our own scripts take slopes where runs give only forces or Berry phases, impose symmetry and sum rules, find the modes, and apply Gonze and Lee's formulas."}, "notes": ["Our DFT code calculated the response to a field and the vibrations at Γ by perturbation theory in RPBE, for the relaxed crystal."], "values": {"electronic_permittivity": 3.78, "static_permittivity": 14.0, "refractive_index": 1.943, "birefringence": 0.016, "lowest_optical_vibration_at_Γ_in_cm⁻¹": 69, "highest_vibration_at_Γ_without_the_longitudinal_shift_in_cm⁻¹": 773, "highest_vibration_at_Γ_with_the_longitudinal_shift_in_cm⁻¹": 773}, "structure": {"cell": {"a": 5.255, "c": 14.316}, "sites": [["Mg", "4d", "1/3", "2/3", 0.0169], ["Mg", "4d", "1/3", "2/3", 0.3083], ["Ta", "4c", 0, 0, 0.1432], ["O", "6f", 0.2871, 0, 0.25], ["O", "12g", 0.0285, 0.3432, 0.9149]], "relaxed_in": "RPBE", "starting_structure": "a measured one from the Crystallography Open Database"}, "notes_on_the_results": {"notes": ["Electronic permittivity ε∞, with the ions held: 3.80 in the plane of a and b and 3.73 along c, with a mean of 3.78. Well below the gap and above the vibrations, the mean gives a refractive index of 1.943, and the birefringence is 0.016, with the lower index for a field along c.", "Born charges in e, as means over directions: Mg1 +2.53, Mg2 +2.12 (principal values +1.57, +2.39 and +2.39), Ta +5.07, O1 −2.14 (principal values −2.68, −2.37 and −1.37), O2 −2.17 (principal values −3.60, −1.61 and −1.31).", "Static permittivity, with the ions free and the cell held: 13.3 in the plane of a and b and 15.4 along c, with a mean of 14.0. Of the 10.2 that the ions add to the mean, 3.01 comes from the vibration at 269 cm⁻¹ (kinetic energy 77% O and 14% Mg), 2.16 from that at 277 cm⁻¹ (52% O and 46% Mg) and 0.90 from that at 351 cm⁻¹ (88% O and 12% Mg). The lowest vibration that adds 0.1 or more is at 69 cm⁻¹ (71% Ta, 15% O and 14% Mg), and adds 0.15. The polar vibrations' mean frequency, weighted by what each adds and taken over inverse squares, is 270 cm⁻¹.", "Optical vibrations at Γ, without the longitudinal shift, run from 69 to 773 cm⁻¹, and number 87. The lowest one's kinetic energy is 71% Ta, 15% O and 14% Mg, and the highest one's 97% O. With the field that a long polar wave brings, the polar vibrations reach 763 cm⁻¹ at most, so the highest frequency is still the 773 of one that isn't polar."]}, "run_times": {"this_calculation": ["Our DFT code, RPBE DFPT Γ-point phonons, permittivity and Born charges with their ground state (30 atoms, 36 k-points, 36-point k-mesh for the field's response in a reduced basis): 6.4 min on 16 vCPUs (AMD EPYC)."]}}